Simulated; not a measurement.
{"formula": "C11H15ClN4", "space_group": "P2_1", "property": "electric field gradients and quadrupole couplings", "method": {"name": "r²SCAN+rVV10", "program": "dft", "known_error": "In our tests on 74 crystals, 83 quadrupole couplings of various elements lay typically 10% from the measured ones, and within 25% four times in five, though small ones can be far off."}, "notes": ["The gradients are for atoms at rest. Vzz is the tensor's principal value of largest size. A coupling is the size of eQVzz/h, for the isotope's tabulated quadrupole moment Q (Stone, IAEA, INDC(NDS)-0833, 2021). A site's number counts its element's sites in the structure's order.", "Our tests had no ²H, and no ¹⁴N in a molecule. Where water or a CH₃, NH₃ or NH₄ group turns, a measured coupling is an average, and can be far smaller.", "The remaining notes are on the crystal's structure and ground state.", "In a crystal of molecules, the gap in r²SCAN+rVV10 was typically 35 to 45% narrower than by G₀W₀ in our tests."], "caution": "Some of these results are doubtful; see the notes after them.", "values": {"sites": {"C1": {"Vzz_1e21_V_per_m2": 3.79, "asymmetry": 0.24}, "C2": {"Vzz_1e21_V_per_m2": 2.03, "asymmetry": 0.46}, "C3": {"Vzz_1e21_V_per_m2": 4.05, "asymmetry": 0.3}, "C4": {"Vzz_1e21_V_per_m2": -2.4, "asymmetry": 0.1}, "C5": {"Vzz_1e21_V_per_m2": 1.27, "asymmetry": 0.98}, "C6": {"Vzz_1e21_V_per_m2": -4.1, "asymmetry": 0.02}, "C7": {"Vzz_1e21_V_per_m2": 1.24, "asymmetry": 0.9}, "C8": {"Vzz_1e21_V_per_m2": -2.88, "asymmetry": 0.28}, "C9": {"Vzz_1e21_V_per_m2": -2.61, "asymmetry": 0.44}, "C10": {"Vzz_1e21_V_per_m2": 2.15, "asymmetry": 0.64}, "C11": {"Vzz_1e21_V_per_m2": -4.14, "asymmetry": 0.03}, "H1": {"Vzz_1e21_V_per_m2": 2.65, "asymmetry": 0.08, "isotope": "2H", "quadrupole_coupling_size_MHz": 0.183, "highest_NQR_line_MHz": 0.141}, "H2": {"Vzz_1e21_V_per_m2": 2.72, "asymmetry": 0.04, "isotope": "2H", "quadrupole_coupling_size_MHz": 0.188, "highest_NQR_line_MHz": 0.143}, "H3": {"Vzz_1e21_V_per_m2": 2.67, "asymmetry": 0.03, "isotope": "2H", "quadrupole_coupling_size_MHz": 0.184, "highest_NQR_line_MHz": 0.14}, "H4": {"Vzz_1e21_V_per_m2": 2.61, "asymmetry": 0.11, "isotope": "2H", "quadrupole_coupling_size_MHz": 0.18, "highest_NQR_line_MHz": 0.14}, "H5": {"Vzz_1e21_V_per_m2": 2.66, "asymmetry": 0.08, "isotope": "2H", "quadrupole_coupling_size_MHz": 0.184, "highest_NQR_line_MHz": 0.142}, "H6": {"Vzz_1e21_V_per_m2": 2.75, "asymmetry": 0.05, "isotope": "2H", "quadrupole_coupling_size_MHz": 0.19, "highest_NQR_line_MHz": 0.145}, "H7": {"Vzz_1e21_V_per_m2": 2.67, "asymmetry": 0.1, "isotope": "2H", "quadrupole_coupling_size_MHz": 0.184, "highest_NQR_line_MHz": 0.143}, "H8": {"Vzz_1e21_V_per_m2": 2.74, "asymmetry": 0.07, "isotope": "2H", "quadrupole_coupling_size_MHz": 0.189, "highest_NQR_line_MHz": 0.146}, "H9": {"Vzz_1e21_V_per_m2": 2.66, "asymmetry": 0.06, "isotope": "2H", "quadrupole_coupling_size_MHz": 0.184, "highest_NQR_line_MHz": 0.14}, "H10": {"Vzz_1e21_V_per_m2": 2.38, "asymmetry": 0.13, "isotope": "2H", "quadrupole_coupling_size_MHz": 0.164, "highest_NQR_line_MHz": 0.129}, "H11": {"Vzz_1e21_V_per_m2": 2.73, "asymmetry": 0.05, "isotope": "2H", "quadrupole_coupling_size_MHz": 0.189, "highest_NQR_line_MHz": 0.144}, "H12": {"Vzz_1e21_V_per_m2": 2.42, "asymmetry": 0.04, "isotope": "2H", "quadrupole_coupling_size_MHz": 0.167, "highest_NQR_line_MHz": 0.127}, "H13": {"Vzz_1e21_V_per_m2": 2.65, "asymmetry": 0.06, "isotope": "2H", "quadrupole_coupling_size_MHz": 0.183, "highest_NQR_line_MHz": 0.14}, "H14": {"Vzz_1e21_V_per_m2": 2.7, "asymmetry": 0.08, "isotope": "2H", "quadrupole_coupling_size_MHz": 0.187, "highest_NQR_line_MHz": 0.144}, "H15": {"Vzz_1e21_V_per_m2": 2.92, "asymmetry": 0.07, "isotope": "2H", "quadrupole_coupling_size_MHz": 0.202, "highest_NQR_line_MHz": 0.155}, "N1": {"Vzz_1e21_V_per_m2": -3.88, "asymmetry": 0.06, "isotope": "14N", "quadrupole_coupling_size_MHz": 1.92, "highest_NQR_line_MHz": 1.47}, "N2": {"Vzz_1e21_V_per_m2": -4.41, "asymmetry": 0.04, "isotope": "14N", "quadrupole_coupling_size_MHz": 2.18, "highest_NQR_line_MHz": 1.66}, "N3": {"Vzz_1e21_V_per_m2": -7.7, "asymmetry": 0.03, "isotope": "14N", "quadrupole_coupling_size_MHz": 3.81, "highest_NQR_line_MHz": 2.88}, "N4": {"Vzz_1e21_V_per_m2": -7.72, "asymmetry": 0.09, "isotope": "14N", "quadrupole_coupling_size_MHz": 3.82, "highest_NQR_line_MHz": 2.95}, "Cl": {"Vzz_1e21_V_per_m2": 0.57, "asymmetry": 0.57, "Vzz_axis": "at 67° to the line to its nearest atom, an H", "isotope": "35Cl", "quadrupole_coupling_size_MHz": 1.12, "highest_NQR_line_MHz": 0.588}}}, "structure": {"cell": {"a": 5.146, "b": 11.318, "c": 10.232, "beta": 98.73}, "sites": [["C", "2a", -0.0082, 0, 0.3758], ["C", "2a", 0.0128, 0.5546, 0.1697], ["C", "2a", 0.0106, 0.8478, 0.9255], ["C", "2a", 0.0505, 0.4396, 0.8595], ["C", "2a", 0.0368, 0.1327, 0.3737], ["C", "2a", 0.1086, 0.1376, 0.7505], ["C", "2a", 0.1304, 0.9354, 0.8391], ["C", "2a", 0.3043, 0.8289, 0.1443], ["C", "2a", 0.3012, 0.8711, 0.2685], ["C", "2a", 0.331, 0.1621, 0.3909], ["C", "2a", 0.3796, 0.2881, 0.3974], ["H", "2a", -0.0048, 0.0934, 0.9288], ["H", "2a", 0.0494, 0.6716, 0.5451], ["H", "2a", 0.0658, 0.669, 0.719], ["H", "2a", 0.0845, 0.7594, 0.9106], ["H", "2a", 0.0988, 0.9602, 0.4652], ["H", "2a", 0.1191, 0.8973, 0.7404], ["H", "2a", 0.2034, 0.3453, 0.0967], ["H", "2a", 0.2163, 0.4807, 0.6273], ["H", "2a", 0.2192, 0.5438, 0.2136], ["H", "2a", 0.2311, 0.4884, 0.8925], ["H", "2a", 0.338, 0.9488, 0.8778], ["H", "2a", 0.4164, 0.1289, 0.3057], ["H", "2a", 0.4323, 0.1222, 0.4822], ["H", "2a", 0.4363, 0.7698, 0.1035], ["H", "2a", 0.4316, 0.8555, 0.3592], ["N", "2a", 0.0828, 0.8722, 0.0668], ["N", "2a", 0.0796, 0.9397, 0.2637], ["N", "2a", 0.2077, 0.2017, 0.6853], ["N", "2a", 0.4176, 0.3888, 0.4025], ["Cl", "2a", 0.4725, 0.1365, 0.075]], "relaxed_in": "r²SCAN+rVV10", "starting_structure": "a measured one from the Crystallography Open Database"}, "ground_state": {"method": "r²SCAN+rVV10", "program": "dft", "energy_above_hull_meV_per_atom": 210, "magnetic_order": "none"}, "notes_on_the_results": {"notes": ["By Löwdin's projections, Cl's p orbital along the axis of Vzz holds 1.91 electrons, and the two across it 1.92 each on average. These counts move charge from anions to cations, so they compare only between sites with like neighbours, and to about 0.03 electron. In our tests an imbalance of under 0.2 electron followed the gradient poorly.", "Where the asymmetry is near 1, Vzz's sign and axis say little.", "The remaining notes are on the crystal's structure and ground state.", "Its volume ends 7% smaller than in the measured structure from which it began. The calculation leaves out thermal and zero-point expansion."]}, "run_times": {"this_property": ["r²SCAN+rVV10 single point with electric field gradients (62 atoms, 72 k-points): 23 s on 16 vCPUs (AMD EPYC).", "r²SCAN+rVV10 single point (62 atoms, 72 k-points): 35 s on 16 vCPUs (AMD EPYC).", "Together these used 15 vCPU-minutes."]}}